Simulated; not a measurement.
{"formula": "TaMo5", "space_group": "C2/m", "property": "orbital make-up of the electronic states", "method": {"name": "r²SCAN, with Löwdin's projections of the states", "program": "our DFT code", "known_error": "In our tests on 61 crystals, our DFT code and VASP agreed within 0.05 eV on a centre and 1 point on a share nine times in ten, but another choice of orbitals often changes a share by 10 to 60% of itself, and typically moves a centre by 0.1 eV, or by 0.3 for an early metal's d and 0.7 for a metal's p."}, "notes": ["Our DFT code projects the states on free atoms' orbitals, made orthogonal by Löwdin's method, and our own script averages over energy, so counts and shares are approximate.", "A shell's centre is the mean energy of the middle 80% of its filled states, over all its element's atoms, and its marks are the means around their 10% and 90% points. Its count includes its share of the bonds, so a formally empty shell has one too.", "Energies are from the Fermi level, and states are counted down to −17 eV. A shell may have gaps between its marks, so its centre is a mean and needn't be a level. Weight in a distant band can pull a mark far out, and the centre too.", "Densities of states are of both spins, and are converged to about 5%, except beside narrow peaks and in dips. Those at the Fermi level are averaged over about 0.1 eV, so beside a steep edge they take in its tail.", "The rest of the states lies in shells that aren't named, such as most elements' outer s, or in no orbital, as between the atoms. Most metals' empty p shells aren't projected on, so their neighbours' counts and shares take in part of that weight.", "These states are calculated without spin–orbit coupling, which would split Ta 5d."], "structure": {"cell": {"a": 10.034, "b": 3.172, "c": 6.347, "beta": 108.4}, "sites": [["Ta", "2a", 0, 0, 0], ["Mo", "2c", 0, 0, 0.5], ["Mo", "4i", 0.3309, 0, 0.6626], ["Mo", "4i", 0.3319, 0, 0.1691]], "relaxed_in": "r²SCAN", "starting_structure": "a calculated one from the Alexandria database"}, "values": {"filled_shells": {"Ta 5d": {"electrons_per_atom": 3.9, "centre_eV": -2.6, "lower_mark_eV": -4.5, "upper_mark_eV": -0.9}, "Mo 4d": {"electrons_per_atom": 5.2, "centre_eV": -2.75, "lower_mark_eV": -4.6, "upper_mark_eV": -1.0}}, "states_at_the_fermi_level_per_eV_per_atom": 0.48, "mean_states_per_eV_per_atom_in_ranges_from_the_fermi_level": {"−1.5 to 0 eV": 0.79, "−0.3 to 0 eV": 0.45, "0 to 0.3 eV": 0.49, "0 to 1.5 eV": 0.77}, "shares_at_the_fermi_level_percent": {"Mo 4d": 72, "Ta 5d": 12, "the rest": 16}, "states_at_the_fermi_level_per_eV_per_atom_of_its_element": {"Ta 5d": 0.35, "Mo 4d": 0.41}}, "ground_state": {"method": "r²SCAN", "program": "our DFT code", "energy_above_hull_meV_per_atom": 1, "magnetic_order": "none"}, "notes_on_the_results": {"notes": ["Within 1.5 eV of the Fermi level the density of states, per eV and atom and averaged over about 0.1 eV, is highest (1.71) at the lower end of that range. Within 1.5 eV of the Fermi level it is lowest (0.43) at −0.25 eV."]}, "run_times": {"this_property": ["Our DFT code, r²SCAN single point with density of states (6 atoms, 864 k-points, 5,324-point k-mesh for the density of states): 39 s on 16 vCPUs (AMD EPYC)."]}}